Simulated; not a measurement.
{"formula": "Ti5FeSb2", "space_group": "I4/mcm", "property": "relaxed structure and formation energy", "method": {"name": "r²SCAN", "program": "dft", "known_error": "On magnetic metals in our tests, it missed measured formation enthalpies by 0.08 eV per atom and volumes by 2% on average. Its competing phases and elements may have used one too. Put on one zero, their energies agreed within 0.13 meV per atom in nine of ten, but about one magnetic run in fifty ended in another state."}, "notes": ["A learned potential took the relaxation's first steps, and DFT finished it. No distortion of lower symmetry was looked for, except any that an order of spins or orbitals brings, so the crystal may be unstable against one.", "The values with spin–orbit coupling rest on a further run, with no atom moved and the spins started along c. All the others leave it out.", "The hull is built from a list of measured and predicted phases of these elements, in the same method. Most of those were relaxed by a learned potential and then loosely by DFT, which in a few left the potential's cell as it was.", "In our tests the cohesive energies of 22 transition metals missed by 0.4 eV per atom on average, and a compound carries its elements' errors in proportion.", "The states at the Fermi level are averaged over about 0.1 eV.", "A label such as Ti1 counts that element's sites, in the structure's order.", "The formation energy is relative to ω-Ti (lower in r²SCAN than its usual form), ferromagnetic bcc Fe and rhombohedral Sb.", "Our list of phases has no other structure of this formula, so none was compared.", "r²SCAN puts the magnetic metals Cr, Fe and Co too low in energy beside many of their compounds, so one that has been made can seem unstable, most of all where that element is among its competing phases. In our tests, the formation energies of CoSb, Co₂P, Zr₂Co, HfCo₂, FeGe, FeSi and Cr₃Si lay about 0.1 to 0.2 eV per atom above measured ones, but those of Pt's alloys with Cr or Fe (CrPt₃, FePt, FePt₃ and Fe₃Pt) lay about as far below.", "r²SCAN can give a metal moments that are too large, or that the real one lacks, and can choose the wrong order."], "caution": "Some of these results are doubtful; see the notes after them.", "values": {"formation_energy_eV_per_atom": -0.439, "energy_above_hull_meV_per_atom": 31, "cohesive_energy_eV_per_atom": 4.59, "band_gap_eV": 0.0, "states_at_fermi_level_per_eV_per_atom": 0.92, "unenhanced_sommerfeld_coefficient_mJ_per_K2_per_mol_of_atoms": 2.18, "density_g_per_cm3": 6.43, "volume_Å3_per_atom": 17.38, "magnetic_order": "ferromagnetic", "kind_of_order_is_decided_in_this_method": false, "net_moment_μB_per_formula_unit": 2.46, "formation_energy_with_spin_orbit_eV_per_atom": -0.438, "band_gap_with_spin_orbit_eV": 0.0, "states_at_fermi_level_with_spin_orbit_per_eV_per_atom": 0.92, "dimensions_of_bonding": 3, "is_polar": false, "nearest_neighbours_Å": {"Fe–Fe": 2.55, "Ti–Ti": 2.55, "Ti–Fe": 2.62, "Ti–Sb": 2.73}, "neighbours": {"Ti1": "10 Ti (2 at 2.55 and 8 at 3.41 Å) and 4 Sb at 2.73 Å", "Ti2": "2 Fe at 2.62 Å, 4 Sb (1 at 2.79, 1 at 2.81 and 2 at 3.04 Å) and 9 Ti at 2.97 to 3.41 Å", "Fe": "2 Fe at 2.55 Å and 8 Ti at 2.62 Å", "Sb": "10 Ti at 2.73 to 3.04 Å"}, "shortest_distances_of_other_pairs_Å": {"Sb–Sb": 3.61}, "lowest_mixture_of_other_formulas": [{"formula": "Ti2Sb", "space_group": "Cmce", "share_of_atoms": 0.75, "formation_energy_eV_per_atom": -0.551, "structure_is_from": "our own calculations"}, {"formula": "TiFe", "space_group": "Pm-3m", "share_of_atoms": 0.25, "formation_energy_eV_per_atom": -0.228, "structure_is_from": "the Materials Project"}], "energy_above_that_mixture_meV_per_atom": 31}, "measured": ["Measured: volume 17.76 Å³/atom (diffraction)."], "structure": {"cell": {"a": 10.438, "c": 5.104}, "sites": [["Ti", "4b", 0, 0.5, 0.25], ["Ti", "16k", 0.0725, 0.2064, 0], ["Fe", "4a", 0, 0, 0.25], ["Sb", "8h", 0.1636, 0.6636, 0]], "relaxed_in": "r²SCAN", "before_relaxation": {"source": "a calculated one from the Materials Project", "space_group": "I4/mcm", "cell": {"a": 10.453, "c": 5.144}, "sites": [["Ti", "4b", 0, 0.5, 0.25], ["Ti", "16k", 0.069, 0.1986, 0], ["Fe", "4a", 0, 0, 0.25], ["Sb", "8h", 0.1642, 0.6642, 0]]}}, "notes_on_the_results": {"notes": ["The relaxed crystal is itself among the listed phases, one from the Materials Project, and the Materials Project or the COD lists a sample in its space group.", "The magnetic order is undecided, since the lowest states are too close to rank with confidence."]}, "run_times": {"relaxation_and_ground_state": ["r²SCAN single point, 13 runs: from 17 s (16 atoms, 45 k-points, spin-polarised) to 2.8 min (32 atoms, 80 k-points, spin-polarised, light settings) on 4 vCPUs, summing to 16 min.", "r²SCAN single point, 2 runs (32 atoms, 96 k-points, spin-polarised, light settings): 5 to 6 s each on one H100 GPU.", "r²SCAN single point, 2 runs (spin-polarised, light settings): 35 s (16 atoms, 192 k-points) and 54 s (64 atoms, 48 k-points) on 16 vCPUs.", "r²SCAN relaxation, 3 runs: from 45 s (16 atoms, 160 k-points, 6 steps) to 6.5 min (32 atoms, 72 k-points, spin-polarised, 5 steps) on 4 vCPUs, summing to 8.7 min.", "r²SCAN single point, 2 runs (spin-polarised, light settings): 90 s (16 atoms, 160 k-points) and 3.0 min (32 atoms, 80 k-points) on 4 vCPUs (Intel Xeon).", "r²SCAN single point with band energies (16 atoms, 320 k-points, bands at 129 k-points, spin-polarised): 71 s on 4 vCPUs (AMD EPYC 9R45).", "r²SCAN single point with density of states (16 atoms, 81 k-points, 648-point k-mesh for the density of states, spin-polarised): 56 s on 4 vCPUs (Intel Xeon 6975P-C).", "r²SCAN+SOC single point with density of states (16 atoms, 81 k-points, 648-point k-mesh for the density of states): 26 min on 4 vCPUs (Intel Xeon 6975P-C).", "Together these used 4.2 vCPU-hours and 11 s of an H100."]}}